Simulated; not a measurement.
{"formula": "Bi2CuSbSe5", "space_group": "Cmc2_1", "property": "effective masses", "method": {"name": "r²SCAN+rVV10 without spin–orbit coupling or phonons, as the bare bands' conductivity masses, averaged over each edge's carriers at 300 K", "program": "The DFT code and BoltzTraP2 26.3.1", "known_error": "In our tests on two lead chalcogenides, of whose gaps spin–orbit coupling takes much, masses without it were about four times the measured ones or more."}, "notes": ["A carrier's mass is the harmonic mean over directions.", "The distance to the next band is the least at one k-point, among the states within 0.1 eV of the edge.", "Coordinates of k are in the reciprocal axes of the conventional cell.", "The remaining notes are on the crystal's structure and ground state.", "The ground state's band edges weren't searched for again with spin–orbit coupling, so its gap with that may be too wide. The ground state's two gaps alone don't show whether spin–orbit coupling has inverted the bands.", "r²SCAN+rVV10 puts Cu's and Ag's filled d levels too high, so such a compound's gap is typically 0.6 to 1.1 eV too narrow, and can close.", "With spin–orbit coupling a gap in r²SCAN+rVV10 is usually too narrow, unless the bands are inverted, so it needn't be nearer the real one than the gap without."], "caution": "Some of these results are doubtful; see the notes after them.", "structure": {"cell": {"a": 4.045, "b": 17.986, "c": 12.804}, "sites": [["Bi", "4a", 0, 0.0877, 0], ["Bi", "4a", 0, 0.1144, 0.3955], ["Cu", "4a", 0, 0.4275, 0.2007], ["Sb", "4a", 0, 0.2262, 0.6425], ["Se", "4a", 0, 0.049, 0.5994], ["Se", "4a", 0, 0.2871, 0.9619], ["Se", "4a", 0, 0.3008, 0.2754], ["Se", "4a", 0, 0.3734, 0.658], ["Se", "4a", 0, 0.4882, 0.3681]], "relaxed_in": "r²SCAN+rVV10", "starting_structure": "a calculated one from the Alexandria database"}, "values": {"electron_mass_mₑ": 0.25, "electron_masses_by_direction_mₑ": {"along a": 0.14, "along c": 0.25, "along b": 0.98}, "electron_density_of_states_mass_mₑ": 0.32, "effective_density_of_conduction_states_at_300_K_per_cm3": 4.4e+18, "conduction_bottom_at": "Γ", "distance_to_the_next_conduction_band_eV": 0.36, "hole_mass_mₑ": 0.81, "hole_masses_by_direction_mₑ": {"along a": 0.57, "along c": 0.58, "along b": 4.6}, "hole_density_of_states_mass_mₑ": 1.4, "effective_density_of_valence_states_at_300_K_per_cm3": 4.3e+19, "valence_top_at": "Γ", "distance_to_the_next_valence_band_eV": 0.0}, "ground_state": {"method": "r²SCAN+rVV10", "program": "dft", "energy_above_hull_meV_per_atom": 47, "magnetic_order": "none"}, "notes_on_the_results": {"notes": ["Spin–orbit coupling, which is left out, takes much of HSE06's gap, so the real masses may be far from these, and even several times lighter.", "Spin–orbit coupling may invert these bands, which would make these masses false.", "With spin–orbit coupling the conduction bottom is at a point near k = (0, 0.33, 0), so the electrons' masses may differ from these."]}, "run_times": {"this_property": ["r²SCAN+rVV10 single point with band energies, 7 runs (18 atoms, 81 k-points): from 14 s (bands at 1 k-point) to 3.3 min (bands at 320 k-points) on 16 vCPUs (AMD EPYC), summing to 11 min.", "BoltzTraP2, band interpolation and Boltzmann transport (18 atoms, 7 bands, 622 irreducible k-points): 15 s on 4 vCPUs (AMD EPYC).", "Together these used 3.0 vCPU-hours."]}}